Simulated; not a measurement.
{"formula": "Ca3YMn4O12", "space_group": "Pm", "property": "Bader charges", "method": {"name": "r²SCAN+U (U = 1.7 eV on Mn), with Bader's analysis of the density", "program": "our DFT code", "known_error": "In our tests on over 100 crystals, our DFT code's and VASP's mean charges of an element differed by 0.01 e in the median, and by about 0.3 e at most, in perchlorates, where our DFT code's match a calculation with all the electrons."}, "notes": ["A Bader charge is not an oxidation state: in a salt it's usually smaller, and in an alloy it also counts how the atoms share the space.", "Our own script averages the atoms' charges, and gives any maximum of the density on a bond between two like atoms of a non-metal or metalloid to those atoms.", "Electrons between the atoms, as in an electride, count as an atom's unless the density has a maximum there.", "The remaining notes are on the crystal's structure and ground state.", "r²SCAN+U can choose the wrong magnetic order, or give one to a crystal that really has none."], "caution": "The crystal's structure or ground state is in some doubt; see the notes after the results.", "values": {"mean_charges_e": {"Ca": 1.6, "Y": 2.25, "Mn": 1.96, "O": -1.24}, "mean_basin_volumes_Å3": {"Ca": 11.0, "Y": 11.8, "Mn": 6.8, "O": 11.7}}, "structure": {"cell": {"a": 5.276, "b": 7.471, "c": 5.371, "beta": 90.36}, "sites": [["Ca", "1a", 0, 0, 0], ["Ca", "1a", 0.4805, 0, 0.4981], ["Ca", "1b", 0.501, 0.5, 0.5889], ["Y", "1b", 0.9812, 0.5, 0.0982], ["Mn", "2c", 0.4899, 0.2484, 0.0427], ["Mn", "2c", 0.9927, 0.2483, 0.5466], ["O", "1a", 0.5666, 0, 0.0642], ["O", "1a", 0.9131, 0, 0.5614], ["O", "1b", 0.0677, 0.5, 0.5233], ["O", "1b", 0.4059, 0.5, 0.0256], ["O", "2c", 0.1958, 0.2169, 0.2493], ["O", "2c", 0.2854, 0.2105, 0.7513], ["O", "2c", 0.7065, 0.2967, 0.3272], ["O", "2c", 0.7869, 0.2945, 0.8378]], "relaxed_in": "r²SCAN+U (U = 1.7 eV on Mn)", "starting_structure": "a guess, made by putting other elements into another crystal's structure, and relaxing or resizing it with learned potentials"}, "ground_state": {"method": "r²SCAN+U", "program": "our DFT code", "energy_above_hull_meV_per_atom": 2, "magnetic_order": "ferromagnetic"}, "notes_on_the_results": {"notes": ["The remaining notes are on the crystal's structure and ground state.", "The ground state's Fermi level lies about 0.6 eV above a gap of about 0.8 eV, with 1 electron between them for every 20 atoms.", "The crystal comes out as a metal with its U, which suits insulators: a U favours moments, and an order of charges or orbitals that would open a gap can be missed."]}, "run_times": {"this_property": ["Our DFT code, r²SCAN+U single point with Bader charges (20 atoms, 400 k-points, spin-polarised): 2.2 min on 16 vCPUs (AMD EPYC)."]}}